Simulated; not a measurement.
{"formula": "Ag2BiTeO6", "space_group": "R-3", "property": "orbital make-up of the electronic states", "method": {"name": "r²SCAN, with Löwdin's projections of the states", "program": "our DFT code", "known_error": "In our tests on 61 crystals, our DFT code and VASP agreed within 0.05 eV on a centre and 1 point on a share nine times in ten, but another choice of orbitals often changes a share by 10 to 60% of itself, and typically moves a centre by 0.1 eV, or by 0.3 for an early metal's d and 0.7 for a metal's p."}, "notes": ["Our DFT code projects the states on free atoms' orbitals, made orthogonal by Löwdin's method, and our own script averages over energy, so counts and shares are approximate.", "A shell's centre is the mean energy of the middle 80% of its filled states, over all its element's atoms, and its marks are the means around their 10% and 90% points. Its count includes its share of the bonds, so a formally empty shell has one too.", "What a shell has below the lowest energy that is counted, as in the 2s bands of N, O and F, is left out, so its count can be short.", "Energies are from the Fermi level, and states are counted down to −12 eV, or −17 for Bi 6s and Te 5s. A shell may have gaps between its marks, so its centre is a mean and needn't be a level. Weight in a distant band can pull a mark far out, and the centre too.", "Densities of states are of both spins, and are converged to about 5%, except beside narrow peaks and in dips. Those at the Fermi level are averaged over about 0.1 eV, so beside a steep edge they take in its tail.", "The rest of the states lies in shells that aren't named, such as most elements' outer s, or in no orbital, as between the atoms. Most metals' empty p shells aren't projected on, so their neighbours' counts and shares take in part of that weight.", "These states are calculated without spin–orbit coupling, which would split Bi 6p and Te 5p.", "The remaining notes are on the crystal's structure and ground state.", "Without a U, r²SCAN can turn an insulating oxide or halide with moments into a metal.", "r²SCAN can give a metal moments that are too large, or that the real one lacks, and can choose the wrong order."], "caution": "The crystal's structure or ground state is in some doubt; see the notes after the results.", "values": {"filled_shells": {"Ag 4d": {"electrons_per_atom": 9.8, "centre_eV": -1.76, "lower_mark_eV": -3.6, "upper_mark_eV": -0.5}, "Bi 6s": {"electrons_per_atom": 1.6, "centre_eV": -8.4, "lower_mark_eV": -11.4, "upper_mark_eV": -1.1}, "Bi 6p": {"electrons_per_atom": 1.2, "centre_eV": -4.98, "lower_mark_eV": -7.7, "upper_mark_eV": -2.3}, "Te 5s": {"electrons_per_atom": 0.7, "centre_eV": -10.11, "lower_mark_eV": -11.6, "upper_mark_eV": -6.2}, "Te 5p": {"electrons_per_atom": 1.3, "centre_eV": -5.98, "lower_mark_eV": -7.4, "upper_mark_eV": -3.0}, "O 2p": {"electrons_per_atom": 5.0, "centre_eV": -3.15, "lower_mark_eV": -6.6, "upper_mark_eV": -0.6}}, "states_at_the_fermi_level_per_eV_per_atom": 0.44, "mean_states_per_eV_per_atom_in_ranges_from_the_fermi_level": {"−1.5 to 0 eV": 1.11, "−0.3 to 0 eV": 0.67, "0 to 0.3 eV": 0.31, "0 to 1.5 eV": 0.067}, "shares_at_the_fermi_level_percent": {"O 2p": 61, "Ag 4d": 26, "Bi 6s": 10, "Te 5p": 1, "the rest": 3}, "states_at_the_fermi_level_per_eV_per_atom_of_its_element": {"Ag 4d": 0.57, "Bi 6s": 0.42, "Bi 6p": 0.006, "Te 5s": 0.006, "Te 5p": 0.037, "O 2p": 0.44}}, "structure": {"cell": {"a": 5.718, "c": 14.117}, "sites": [["Ag", "6c", 0, 0, 0.25], ["Bi", "3a", 0, 0, 0], ["Te", "3b", 0, 0, 0.5], ["O", "18f", 0.0347, 0.4124, 0.2452]], "relaxed_in": "r²SCAN", "starting_structure": "a calculated one from the Alexandria database"}, "ground_state": {"method": "r²SCAN", "program": "our DFT code", "energy_above_hull_meV_per_atom": 77, "magnetic_order": "ferromagnetic", "kind_of_order_is_decided_in_this_method": false}, "notes_on_the_results": {"notes": ["Within 1.5 eV of the Fermi level the density of states, per eV and atom and averaged over about 0.1 eV, is highest (1.48) at −0.85 eV. It stays above half of that from −2.18 to −0.18 eV, which reaches beyond those 1.5 eV. Within 1.5 eV of the Fermi level it is lowest (0.000) at +1.35 eV.", "The remaining notes are on the crystal's structure and ground state.", "The magnetic order is undecided, since the lowest states are too close to rank with confidence."]}, "run_times": {"this_property": ["Our DFT code, r²SCAN single point with density of states (10 atoms, 8×8×8 k-mesh, 14×14×14 k-mesh for the density of states, spin-polarised): 64 s on 16 vCPUs (AMD EPYC)."]}}